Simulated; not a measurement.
{"formula": "Pd3Ag2Zn", "space_group": "Cmmm", "property": "electric field gradients and quadrupole couplings", "method": {"name": "r²SCAN", "program": "our DFT code", "known_error": "In our tests on 74 crystals, 83 quadrupole couplings of various elements lay typically 10% from the measured ones, and within 25% four times in five, though small ones can be far off."}, "notes": ["The gradients are for atoms at rest. Vzz is the tensor's principal value of largest size. A coupling is the size of eQVzz/h, for the isotope's tabulated quadrupole moment Q (Stone, IAEA, INDC(NDS)-0833, 2021). A site's number counts its element's sites in the structure's order."], "caution": "Some of these results are doubtful; see the notes after them.", "structure": {"cell": {"a": 4.349, "b": 13.05, "c": 6.508}, "sites": [["Pd", "4k", 0, 0, 0.2608], ["Pd", "8n", 0, 0.3266, 0.2736], ["Ag", "2b", 0.5, 0, 0], ["Ag", "2c", 0.5, 0, 0.5], ["Ag", "4i", 0, 0.1659, 0], ["Zn", "4j", 0, 0.1608, 0.5]], "relaxed_in": "r²SCAN", "starting_structure": "a calculated one from the Alexandria database"}, "values": {"sites": {"Pd1": {"Vzz_1e21_V_per_m2": -1.96, "asymmetry": 0.9, "isotope": "105Pd", "quadrupole_coupling_size_MHz": 31.3, "highest_NQR_line_MHz": 8.42}, "Pd2": {"Vzz_1e21_V_per_m2": -1.85, "asymmetry": 0.53, "isotope": "105Pd", "quadrupole_coupling_size_MHz": 29.5, "highest_NQR_line_MHz": 8.43}, "Ag1": {"Vzz_1e21_V_per_m2": -1.45, "asymmetry": 0.68}, "Ag2": {"Vzz_1e21_V_per_m2": 0.62, "asymmetry": 0.47}, "Ag3": {"Vzz_1e21_V_per_m2": -0.64, "asymmetry": 0.77}, "Zn": {"Vzz_1e21_V_per_m2": -0.19, "asymmetry": 0.78, "Vzz_axis": "along b", "isotope": "67Zn", "quadrupole_coupling_size_MHz": 0.551, "highest_NQR_line_MHz": 0.151}}}, "ground_state": {"method": "r²SCAN", "program": "our DFT code", "energy_above_hull_meV_per_atom": 19, "magnetic_order": "none"}, "notes_on_the_results": {"notes": ["The gradient at Pd1 and Pd2 is what is left of large parts that cancel. In our repeats of gradients over 0.3 × 10²¹ V/m² that passed our other checks, our DFT code's and VASP's sizes differed by over a quarter at 3 of 36 sites of Pd and 12 of 55 of Pt.", "At Pd1, Pd2, Ag1, Ag2 and Ag3, a coarser mesh of k-points may change the gradient by up to a quarter, or by 0.04 × 10²¹ V/m² where it is small.", "Where the asymmetry is near 1, Vzz's sign and axis say little."]}, "run_times": {"this_property": ["Our DFT code, r²SCAN single point with electric field gradients (12 atoms, 1,050 k-points): 19 s on 16 vCPUs (AMD EPYC).", "Our DFT code, r²SCAN single point with electric field gradients (12 atoms, 480 k-points): 40 s on 4 vCPUs (AMD EPYC).", "Together these used 7.7 vCPU-minutes."]}}